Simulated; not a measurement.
{"formula": "YCo4B4", "space_group": "P4_2/nmc", "property": "altermagnetism and spin splitting", "method": {"name": "r²SCAN", "program": "dft", "known_error": "Its classing of a given order agreed with a second analysis for all 137 antiferromagnets in our tests, so it is as sure as the calculated order and structure."}, "notes": ["In the calculated order, spins are parallel out to 2.45 Å, and opposed in 1/6 of the Co–Co pairs at 2.54 Å and in half at 2.97 Å. The real crystal's pattern can be another.", "The remaining notes are on the crystal's structure and ground state.", "A real form can lie above another if it is made at high pressure or temperature. DFT can also misrank two forms, as r²SCAN puts rutile above anatase, and hcp Co above bcc.", "r²SCAN puts the magnetic metals Cr, Fe and Co too low in energy beside many of their compounds, so one that has been made can seem unstable, most of all where that element is among its competing phases.", "r²SCAN can give a metal moments that are too large, or that the real one lacks, and can choose the wrong order."], "caution": "The crystal's structure or ground state is in some doubt; see the notes after the results.", "values": {"is_altermagnet": false, "largest_spin_moment_within_a_sphere_μB": 0.79, "best_other_order_less_best_altermagnet_meV_per_magnetic_atom": -32}, "structure": {"origin_choice": 2, "cell": {"a": 4.995, "c": 6.929}, "sites": [["Y", "2a", 0.75, 0.25, 0.75], ["Co", "8g", 0.25, 0.5044, 0.6157], ["B", "8g", 0.25, 0.0743, 0.9098]], "relaxed_in": "r²SCAN", "starting_structure": "a calculated one from the Materials Project"}, "ground_state": {"method": "r²SCAN", "program": "dft", "energy_above_hull_meV_per_atom": 17, "magnetic_order": "antiferromagnetic", "kind_of_order_is_decided_in_this_method": false}, "notes_on_the_results": {"notes": ["It isn't an altermagnet, since a translation takes one spin's atoms to the other's, which makes the two spins' bands the same at every k-point. Of the orders that were searched, the best altermagnet lies 32 meV per Co higher. That compares the best order of each sort on the structure and k-points of the search's rougher runs, and so leaves out what each gains by relaxing.", "The remaining notes are on the crystal's structure and ground state.", "The crystal lies 17 meV per atom above another structure of this formula, one built by analogy with a form of SmCo₄B₄, in space group P4_2/n.", "The magnetic order is undecided, since the lowest states are too close to rank with confidence.", "In its magnetic order, a distortion strains the crystal by up to 0.5% and shifts atoms by up to 0.04 Å, which is averaged out in the structure that is given."]}}